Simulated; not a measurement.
{"formula": "La3Rh2Si4", "space_group": "C2/m", "property": "Bader charges", "method": {"name": "r²SCAN, with Bader's analysis of the density", "program": "our DFT code", "known_error": "In our tests on over 100 crystals, our DFT code's and VASP's mean charges of an element differed by 0.01 e in the median, and by about 0.3 e at most, in perchlorates, where our DFT code's match a calculation with all the electrons."}, "notes": ["Sites are numbered by element in the order of the structure's list, and are given only where an element's atoms differ by 0.05 e or more.", "A Bader charge is not an oxidation state: in a salt it's usually smaller, and in an alloy it also counts how the atoms share the space.", "Our own script averages the atoms' charges, and gives any maximum of the density on a bond between two like atoms of a non-metal or metalloid to those atoms.", "Electrons between the atoms, as in an electride, count as an atom's unless the density has a maximum there."], "structure": {"cell": {"a": 11.628, "b": 4.049, "c": 8.479, "beta": 99.09}, "sites": [["La", "2a", 0, 0, 0], ["La", "4i", 0.3322, 0, 0.3379], ["Rh", "4i", 0.3944, 0, 0.7258], ["Si", "4i", 0.0495, 0, 0.3843], ["Si", "4i", 0.2747, 0, 0.9326]], "relaxed_in": "r²SCAN", "starting_structure": "a calculated one from the Alexandria database"}, "values": {"mean_charges_e": {"La": 1.55, "Rh": -1.37, "Si": -0.47}, "charges_of_unlike_sites_e": {"Si1": -0.32, "Si2": -0.62}, "mean_basin_volumes_Å3": {"La": 22.0, "Rh": 24.4, "Si": 20.6}}, "ground_state": {"method": "r²SCAN", "program": "our DFT code", "energy_above_hull_meV_per_atom": 53, "magnetic_order": "none"}, "run_times": {"this_property": ["Our DFT code, r²SCAN single point with Bader charges (9 atoms, 480 k-points): 13 s on 16 vCPUs (AMD EPYC)."]}}